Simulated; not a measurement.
{"material": "amorphous SiO₂/largely crystalline HfO₂ with an oxide layer of 75% Th and 25% Sr", "family": "dipole layers between amorphous silica and largely crystalline hafnia", "design": {"dopant": "Sr", "codopant": "Th", "share": 75}, "added_cations_1e14_per_cm2": {"Sr": 1.81, "Th": 5.44}, "method": "Learned potentials made this structure. NEP89 quenched the two films, and PET-MAD relaxed them, and then, with every mass set to 25 u, melted the middle of the stack at 5000 K, held it at 3200 K for 4.5 ps, cooled it to 1400 K in 9 ps and then to 100 K, and relaxed it. r²SCAN at 500 eV (PAW, Γ point, dipole correction) then relaxed it for up to 12 steps, towards 0.12 eV/Å. Atoms tagged 0 stayed where the potentials put them, and those tagged 2 moved as one body. The undoped stacks' and crystalline oxides' values were calculated beforehand in the DFT code, with the same PAW files. A threshold shift is the vacuum step of a blank, which is the same stack with a layer of HfO₂, less this stack's.", "check_against_measurements": "This method missed its check: for six elements, differences between mean shifts were 0.32 V off, where 0.25 was allowed and predicting no change gives 0.44. That supports a large change's direction, and not its size. The other quantities are unchecked. Measured with Sr alone, in other stacks: the most negative of five caps of unknown dose (Kirsch et al., Applied Physics Letters, 2008), whose shifts were 0.25 to 0.6 V in size (Sivasubramani et al., VLSI Symposium 2007). No measured shift was compared for Th.", "limits": "There is no silicon channel, gate metal or fixed charge, and the layer was put at the interface by hand. The potentials have no explicit long-range electrostatics. PET-MAD's energies favour large dipoles more than r²SCAN's do, so it probably exaggerates differences between layers. The slab's free faces can set its gap. The melt's height is fixed by an assumed volume for each oxide, which the added thickness mostly repeats.", "note": "This is one small glass. Its step scatters from glass to glass by 0.6 to 1.2 V, depending on the layer, so only the mean of many is a prediction. A state's shares are as the DFT code divides it among the atoms, and another division would give other shares.", "zero_of_the_shifts": "The blank only adds HfO₂ to HfO₂, which should shift nothing, yet its vacuum step lies 0.26 ± 0.05 V from that of the stack with no layer, for an unknown cause. So the zero of these shifts is unsure by about that much, and those from the blank were mostly more negative than the measured ones.", "threshold_shift_of_all_cells_V": {"mean": -0.555, "standard_error": 0.072, "cells": 128, "mean_from_the_stack_with_no_layer": -0.291}, "r2SCAN": {"vacuum_step_hafnia_less_silica_eV": -1.413, "slab_gap_eV": 4.2, "highest_filled_state_shares": {"O": 0.94, "Si": 0.01, "Hf": 0.03, "Th": 0.01, "Sr": 0.0}, "lowest_empty_state_shares": {"O": 0.39, "Si": 0.0, "Hf": 0.59, "Th": 0.02, "Sr": 0.0}, "threshold_shift_V": -0.416, "largest_force_left_eV_per_angstrom": 0.083, "dopants": {"Sr": {"effective_coordination_number": 6.69, "oxygen_bond_angstrom": 2.609, "share_of_its_oxygens_on_Si": 0.5, "share_of_its_oxygens_on_Hf": 0.58}, "Th": {"effective_coordination_number": 5.47, "oxygen_bond_angstrom": 2.319, "share_of_its_oxygens_on_Si": 0.5, "share_of_its_oxygens_on_Hf": 0.47}}, "Si_O_Si_bridges": 40, "oxygens_on_one_Si": 16, "O_O_bonds": 0}, "structure_from_the_learned_potentials": {"cell_angstrom": [10.5, 10.5, 29.0], "elements": "O O Si O O Si O O O O Si Si O Si O O Si Si Si O Si O O O Si Si O O O O Si Si O O O O Si O O O O O Si O Si Si O Si O O O O Si O O O O O O O O Si O Si Si Si O O Si O O O O O Hf O O O O O O Hf Hf Hf Hf O Hf Hf O O O O O O O Hf O Hf O O O O O O Hf O Hf Hf O O Hf O Hf O O O O O Hf Hf Hf O O Hf O O O Hf O O O Hf Hf O O Hf O O O O Hf Hf O O O O O O Th O Th O O Th Th O Sr Th O O O Th O Sr O O", "tags": "1001110011011110011100101001010001101000000101000011000101100111111101012112212121111221111122222121122112221122212211111111222211122122121122221111111111111111111111", "positions_angstrom": [[3.926, 7.312, 12.884], [4.109, 6.675, 7.142], [1.584, 4.051, 7.665], [9.517, 0.604, 11.057], [6.598, 4.595, 10.838], [2.472, 4.552, 10.694], [2.352, 7.379, 5.389], [8.678, 5.124, 7.282], [4.658, 3.253, 12.9], [8.991, 3.364, 9.387], [1.629, 8.667, 6.109], [2.355, 6.774, 12.763], [2.353, 0.232, 12.918], [1.365, 9.427, 9.019], [8.373, 6.345, 11.897], [1.655, 8.47, 7.735], [7.398, 9.168, 8.198], [1.556, 9.503, 13.655], [9.222, 9.572, 10.695], [5.239, 6.924, 10.667], [3.836, 0.393, 5.967], [2.869, 3.189, 7.197], [2.117, 6.007, 11.353], [0.127, 3.354, 7.501], [8.025, 7.617, 12.862], [7.943, 5.652, 5.918], [7.91, 9.407, 5.098], [2.88, 9.584, 9.664], [6.96, 10.434, 7.278], [0.079, 9.015, 9.908], [5.672, 6.67, 7.562], [6.789, 10.482, 5.657], [5.194, 10.15, 5.417], [7.683, 0.675, 15.284], [4.01, 7.526, 18.269], [5.534, 3.272, 6.323], [5.087, 7.999, 11.906], [0.074, 8.82, 5.621], [6.182, 8.06, 8.257], [6.534, 6.389, 6.23], [7.602, 4.289, 5.046], [2.514, 9.981, 5.715], [3.943, 3.288, 5.968], [3.59, 1.62, 9.998], [9.007, 8.393, 5.824], [5.544, 4.029, 13.941], [3.984, 0.674, 7.572], [2.973, 6.073, 6.136], [8.116, 2.613, 6.949], [3.692, 1.853, 5.213], [8.773, 3.778, 12.18], [1.634, 4.289, 9.308], [9.042, 3.619, 7.796], [3.614, 4.779, 5.313], [7.008, 1.477, 5.013], [8.845, 8.794, 12.073], [8.846, 6.849, 5.271], [5.141, 0.808, 14.325], [1.465, 8.129, 12.785], [8.65, 8.45, 7.422], [5.913, 5.393, 8.53], [3.066, 0.585, 8.913], [6.752, 5.023, 13.351], [7.674, 4.9, 11.986], [6.292, 1.511, 15.228], [5.422, 5.401, 10.096], [2.111, 5.828, 14.054], [4.044, 4.582, 10.294], [7.038, 2.917, 5.783], [7.933, 9.499, 9.681], [1.665, 5.462, 6.887], [1.408, 0.557, 8.581], [0.506, 5.96, 23.981], [9.824, 5.213, 15.86], [2.73, 4.195, 19.778], [8.146, 7.701, 21.972], [5.426, 0.706, 22.167], [1.419, 0.646, 18.053], [8.19, 2.449, 23.927], [3.958, 0.784, 18.337], [0.501, 2.46, 23.986], [5.103, 9.438, 18.521], [2.612, 7.7, 19.79], [9.725, 0.855, 15.107], [5.435, 5.955, 18.652], [0.499, 9.462, 23.987], [6.898, 4.2, 23.554], [8.149, 7.572, 19.903], [9.075, 9.452, 20.239], [2.67, 2.435, 15.199], [6.864, 5.876, 20.039], [1.502, 4.055, 17.958], [8.146, 4.198, 21.969], [8.19, 9.446, 23.932], [5.425, 4.206, 22.164], [1.648, 7.711, 23.558], [0.176, 0.708, 22.17], [2.576, 0.698, 19.855], [2.896, 7.717, 21.971], [4.077, 2.443, 20.28], [6.497, 0.389, 18.784], [8.146, 0.697, 21.974], [5.425, 7.709, 22.166], [9.351, 2.504, 20.324], [5.39, 2.481, 18.609], [0.174, 7.71, 22.171], [4.31, 2.456, 22.453], [6.897, 7.701, 23.557], [6.692, 2.996, 14.658], [4.994, 9.419, 16.531], [1.646, 0.71, 23.561], [8.195, 5.945, 23.927], [9.561, 2.455, 22.456], [6.818, 2.548, 20.034], [5.749, 2.454, 23.981], [2.942, 9.462, 23.932], [9.324, 4.039, 18.27], [1.535, 2.461, 19.96], [8.031, 4.185, 19.8], [0.045, 9.53, 18.342], [0.163, 2.436, 18.393], [1.447, 9.476, 20.028], [4.093, 5.972, 20.324], [8.069, 0.856, 19.917], [2.897, 4.208, 21.968], [2.947, 5.961, 23.922], [2.944, 2.464, 23.93], [9.563, 5.954, 22.455], [1.346, 7.9, 18.067], [9.169, 7.798, 18.157], [4.229, 4.236, 18.402], [9.559, 9.457, 22.458], [6.895, 0.701, 23.558], [6.511, 8.148, 18.989], [5.753, 5.954, 23.978], [4.314, 5.957, 22.45], [9.377, 5.925, 20.216], [0.175, 4.205, 22.17], [6.396, 6.622, 16.857], [4.006, 9.445, 20.264], [1.651, 4.208, 23.556], [4.309, 9.458, 22.457], [5.748, 9.454, 23.985], [2.896, 0.715, 21.975], [10.482, 2.274, 16.32], [4.827, 9.555, 11.637], [5.528, 1.832, 16.628], [0.081, 10.058, 13.912], [10.238, 2.621, 11.082], [9.962, 9.836, 16.446], [1.055, 3.794, 14.776], [6.433, 7.949, 12.801], [8.229, 7.293, 14.449], [4.114, 1.146, 12.101], [7.567, 5.197, 15.767], [2.434, 9.238, 15.022], [3.989, 7.218, 15.562], [0.167, 5.93, 18.002], [1.892, 3.42, 11.715], [10.368, 2.318, 13.694], [9.343, 0.82, 18.433], [3.379, 0.578, 16.028], [5.092, 4.959, 15.16], [7.659, 8.83, 16.314], [6.702, 4.203, 18.051], [1.606, 5.928, 19.844]]}, "structure_after_r2SCAN": {"cell_angstrom": [10.5, 10.5, 29.0], "elements": "O O Si O O Si O O O O Si Si O Si O O Si Si Si O Si O O O Si Si O O O O Si Si O O O O Si O O O O O Si O Si Si O Si O O O O Si O O O O O O O O Si O Si Si Si O O Si O O O O O Hf O O O O O O Hf Hf Hf Hf O Hf Hf O O O O O O O Hf O Hf O O O O O O Hf O Hf Hf O O Hf O Hf O O O O O Hf Hf Hf O O Hf O O O Hf O O O Hf Hf O O Hf O O O O Hf Hf O O O O O O Th O Th O O Th Th O Sr Th O O O Th O Sr O O", "tags": "1001110011011110011100101001010001101000000101000011000101100111111101012112212121111221111122222121122112221122212211111111222211122122121122221111111111111111111111", "positions_angstrom": [[4.168, 7.486, 12.722], [4.109, 6.675, 7.142], [1.584, 4.051, 7.665], [9.497, 0.707, 10.937], [6.787, 4.455, 10.709], [2.609, 4.625, 10.642], [2.352, 7.379, 5.389], [8.678, 5.124, 7.282], [5.026, 3.236, 12.663], [8.995, 3.381, 9.378], [1.629, 8.667, 6.109], [2.638, 6.882, 12.559], [3.054, 0.149, 12.922], [1.387, 9.453, 8.996], [8.384, 6.502, 11.505], [1.655, 8.47, 7.735], [7.398, 9.168, 8.198], [1.998, 9.515, 13.478], [9.266, 9.66, 10.63], [5.53, 6.819, 10.693], [3.836, 0.393, 5.967], [2.869, 3.189, 7.197], [2.379, 6.159, 11.13], [0.127, 3.354, 7.501], [8.229, 7.632, 12.674], [7.943, 5.652, 5.918], [7.91, 9.407, 5.098], [2.893, 9.622, 9.648], [6.96, 10.434, 7.278], [0.097, 9.062, 9.865], [5.672, 6.67, 7.562], [6.789, 10.482, 5.657], [5.194, 10.15, 5.417], [8.145, 0.685, 14.985], [4.571, 7.477, 17.878], [5.534, 3.272, 6.323], [5.401, 8.025, 11.78], [0.074, 8.82, 5.621], [6.182, 8.06, 8.257], [6.534, 6.389, 6.23], [7.602, 4.289, 5.046], [2.514, 9.981, 5.715], [3.943, 3.288, 5.968], [3.534, 1.681, 9.983], [9.007, 8.393, 5.824], [5.852, 4.032, 13.749], [3.984, 0.674, 7.572], [2.973, 6.073, 6.136], [8.116, 2.613, 6.949], [3.692, 1.853, 5.213], [9.121, 4.067, 12.069], [1.696, 4.258, 9.316], [9.042, 3.619, 7.796], [3.614, 4.779, 5.313], [7.008, 1.477, 5.013], [8.993, 8.907, 12.038], [8.846, 6.849, 5.271], [5.668, 0.779, 13.952], [1.732, 8.21, 12.554], [8.65, 8.45, 7.422], [5.913, 5.393, 8.53], [3.05, 0.623, 8.905], [6.979, 5.121, 13.146], [7.878, 4.993, 11.764], [6.767, 1.513, 14.884], [5.567, 5.314, 10.096], [2.467, 5.912, 13.831], [4.175, 4.518, 10.277], [7.038, 2.917, 5.783], [7.944, 9.522, 9.668], [1.665, 5.462, 6.887], [1.406, 0.581, 8.548], [1.062, 5.91, 23.568], [10.384, 5.162, 15.486], [3.272, 4.141, 19.382], [8.702, 7.651, 21.559], [5.982, 0.655, 21.754], [1.947, 0.594, 17.641], [8.747, 2.399, 23.513], [4.474, 0.726, 17.943], [1.057, 2.41, 23.573], [5.632, 9.409, 18.112], [3.166, 7.654, 19.39], [10.162, 0.877, 14.806], [5.968, 5.876, 18.229], [1.055, 9.412, 23.574], [7.454, 4.15, 23.14], [8.692, 7.53, 19.487], [9.635, 9.403, 19.819], [3.133, 2.41, 14.837], [7.414, 5.843, 19.596], [2.044, 4.017, 17.601], [8.702, 4.148, 21.555], [8.746, 9.396, 23.519], [5.981, 4.155, 21.75], [2.204, 7.661, 23.145], [0.732, 0.658, 21.757], [3.11, 0.638, 19.458], [3.452, 7.666, 21.558], [4.626, 2.386, 19.887], [7.026, 0.375, 18.378], [8.702, 0.647, 21.561], [5.981, 7.658, 21.752], [9.904, 2.455, 19.915], [5.935, 2.413, 18.233], [0.73, 7.66, 21.758], [4.866, 2.406, 22.04], [7.453, 7.651, 23.143], [7.119, 3.014, 14.314], [5.474, 9.397, 16.134], [2.202, 0.66, 23.148], [8.751, 5.895, 23.514], [10.118, 2.405, 22.042], [7.376, 2.502, 19.646], [6.305, 2.404, 23.568], [3.498, 9.412, 23.518], [9.863, 4.001, 17.861], [2.081, 2.397, 19.574], [8.575, 4.138, 19.393], [0.587, 9.472, 17.91], [0.708, 2.395, 18.006], [1.989, 9.43, 19.634], [4.649, 5.924, 19.921], [8.618, 0.807, 19.501], [3.453, 4.158, 21.554], [3.503, 5.91, 23.509], [3.5, 2.413, 23.516], [10.12, 5.904, 22.041], [1.904, 7.852, 17.674], [9.719, 7.708, 17.741], [4.768, 4.173, 18.022], [10.116, 9.407, 22.045], [7.451, 0.65, 23.145], [7.095, 8.17, 18.555], [6.309, 5.904, 23.564], [4.87, 5.907, 22.036], [9.923, 5.877, 19.817], [0.732, 4.155, 21.756], [6.929, 6.547, 16.473], [4.557, 9.39, 19.868], [2.207, 4.158, 23.143], [4.865, 9.408, 22.043], [6.304, 9.403, 23.571], [3.452, 0.664, 21.561], [11.028, 2.248, 15.942], [5.267, 9.525, 11.257], [5.984, 1.818, 16.256], [0.584, 10.24, 13.531], [10.401, 2.663, 10.977], [10.415, 9.775, 16.053], [1.546, 3.783, 14.324], [6.642, 8.0, 12.839], [8.656, 7.148, 14.156], [4.665, 1.114, 11.846], [8.137, 5.113, 15.422], [2.716, 9.136, 14.9], [4.476, 7.202, 15.26], [0.72, 5.885, 17.628], [1.991, 3.658, 11.789], [10.598, 2.358, 13.354], [9.886, 0.785, 18.022], [3.817, 0.542, 15.637], [5.324, 4.858, 14.985], [8.124, 8.77, 15.962], [7.243, 4.127, 17.652], [2.161, 5.887, 19.455]]}, "run_times": ["melt and quench of 2 cells with the learned potential PET-MAD, 64 runs (166 atoms): 2,112 to 5,669 s each on 4 vCPUs (AMD EPYC, Intel Xeon).", "r²SCAN relaxation, 128 runs (166 atoms): 172 to 1,540 s each on 16 vCPUs (AMD EPYC, Intel Xeon).", "HSE06 single point, 4 runs (166 atoms): 456 to 964 s each on 16 vCPUs (AMD EPYC, Intel Xeon)."]}